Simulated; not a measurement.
{"formula": "In7Ga", "space_group": "Fm-3m", "property": "Bader charges", "method": {"name": "r²SCAN, with Bader's analysis of the density", "program": "our DFT code", "known_error": "In our tests on over 100 crystals, our DFT code's and VASP's mean charges of an element differed by 0.01 e in the median, and by about 0.3 e at most, in perchlorates, where our DFT code's match a calculation with all the electrons."}, "notes": ["A Bader charge is not an oxidation state: in a salt it's usually smaller, and in an alloy it also counts how the atoms share the space.", "Our own script averages the atoms' charges, and gives any maximum of the density on a bond between two like atoms of a non-metal or metalloid to those atoms.", "Electrons between the atoms, as in an electride, count as an atom's unless the density has a maximum there."], "values": {"mean_charges_e": {"In": 0.02, "Ga": -0.13}, "mean_basin_volumes_Å3": {"In": 25.5, "Ga": 23.4}}, "structure": {"cell": {"a": 9.314}, "sites": [["In", "4a", 0, 0, 0], ["In", "24d", 0, 0.25, 0.25], ["Ga", "4b", 0.5, 0.5, 0.5]], "relaxed_in": "r²SCAN", "starting_structure": "a calculated one from the Alexandria database"}, "ground_state": {"method": "r²SCAN", "program": "our DFT code", "energy_above_hull_meV_per_atom": 50, "magnetic_order": "none"}, "run_times": {"this_property": ["Our DFT code, r²SCAN single point with Bader charges (8 atoms, 432 k-points): 13 s on 4 vCPUs (AMD EPYC)."]}}